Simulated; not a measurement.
{"formula": "Sc2HfNi4Ge4", "space_group": "Immm", "property": "electric field gradients and quadrupole couplings", "method": {"name": "r²SCAN", "program": "our DFT code", "known_error": "In our tests on 74 crystals, 83 quadrupole couplings of various elements lay typically 10% from the measured ones, and within 25% four times in five, though small ones can be far off."}, "notes": ["The gradients are for atoms at rest. Vzz is the tensor's principal value of largest size. A coupling is the size of eQVzz/h, for the isotope's tabulated quadrupole moment Q (Stone, IAEA, INDC(NDS)-0833, 2021). A site's number counts its element's sites in the structure's order.", "Spin–orbit coupling is left out, which can move the gradients at and beside Hf. In our tests it moved some heavy elements' by next to nothing, and Bi's in Bi₂Se₃ by over half.", "The gradient at Ni is less sure than the known error says. In our repeats of gradients over 0.3 × 10²¹ V/m² that passed our other checks, our DFT code's and VASP's sizes differed by over a quarter at 17 of 48 sites of Ni and 12 of 44 of Ir, against 4% of all others."], "caution": "Some of these results are doubtful; see the notes after them.", "values": {"sites": {"Sc": {"Vzz_1e21_V_per_m2": -1.04, "asymmetry": 0.81, "Vzz_axis": "along c", "isotope": "45Sc", "quadrupole_coupling_size_MHz": 5.55, "highest_NQR_line_MHz": 1.1}, "Hf": {"Vzz_1e21_V_per_m2": 1.81, "asymmetry": 0.64, "isotope": "177Hf", "quadrupole_coupling_size_MHz": 148, "highest_NQR_line_MHz": 30.3}, "Ni": {"Vzz_1e21_V_per_m2": -2.46, "asymmetry": 0.49, "isotope": "61Ni", "quadrupole_coupling_size_MHz": 9.62, "highest_NQR_line_MHz": 5.0}, "Ge1": {"Vzz_1e21_V_per_m2": 8.91, "asymmetry": 0.05, "isotope": "73Ge", "quadrupole_coupling_size_MHz": 42.2, "highest_NQR_line_MHz": 7.03}, "Ge2": {"Vzz_1e21_V_per_m2": -4.79, "asymmetry": 0.18, "isotope": "73Ge", "quadrupole_coupling_size_MHz": 22.7, "highest_NQR_line_MHz": 3.78}}}, "structure": {"cell": {"a": 3.881, "b": 6.534, "c": 12.837}, "sites": [["Sc", "4i", 0, 0, 0.3727], ["Hf", "2b", 0, 0.5, 0.5], ["Ni", "8l", 0, 0.1966, 0.1778], ["Ge", "4g", 0, 0.2993, 0], ["Ge", "4j", 0.5, 0, 0.2174]], "relaxed_in": "r²SCAN", "starting_structure": "a calculated one from the Open Quantum Materials Database"}, "ground_state": {"method": "r²SCAN", "program": "our DFT code", "energy_above_hull_meV_per_atom": 21, "magnetic_order": "none"}, "notes_on_the_results": {"notes": ["At Hf, Ni, Ge1 and Ge2, a coarser mesh of k-points may change the gradient by up to a quarter, or by 0.04 × 10²¹ V/m² where it is small.", "Where the asymmetry is near 1, Vzz's sign and axis say little."]}, "run_times": {"this_property": ["Our DFT code, r²SCAN single point with electric field gradients (11 atoms, 1,280 k-points): 25 s on 16 vCPUs (AMD EPYC).", "Our DFT code, r²SCAN single point with electric field gradients (11 atoms, 512 k-points): 40 s on 4 vCPUs (AMD EPYC).", "Together these used 9.3 vCPU-minutes."]}}